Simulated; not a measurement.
{"formula": "LaP2", "space_group": "Cc", "property": "surface energy and band edges", "of": {"face": "(1 1 -1)", "terminations": ["half a plane of P, with 2 P at 0.14 Å and La at 0.49 Å beneath it as cut", "half a plane of P, with P at 0.90 Å beneath it as cut"]}, "method": {"name": "r²SCAN on a slab", "program": "dft"}, "notes": ["The cut leaves half of one plane on each side, and a face that ends in a whole plane can have very different values.", "The cut breaks 18.8 La–P (2.97 to 3.38 Å) and 2.7 P–P (2.18 to 2.30 Å) bonds per nm², besides 1.3 La–La (3.87 Å) and 0.7 La–P (3.51 Å) contacts, for the two new faces together.", "The slab's two sides differ, so its energy and stress are their means, and any pair of numbers is in the order of the terminations.", "The slab is bare and stoichiometric. A learned potential (PET-OMat) chose its cut."], "caution": "Some of these results are doubtful; see the notes after them.", "values": {"mean_surface_energy_J_per_m2": null, "ionisation_energy_eV": null, "electron_affinity_eV": null}, "structure": {"cell": {"a": 12.598, "b": 14.034, "c": 8.881, "beta": 134.65}, "sites": [["La", "4a", 0, 0.0376, 0], ["La", "4a", 0.1036, 0.4572, 0.9107], ["La", "4a", 0.1766, 0.2279, 0.7529], ["La", "4a", 0.3802, 0.1919, 0.5569], ["P", "4a", 0.0639, 0.1332, 0.3556], ["P", "4a", 0.2046, 0.3794, 0.3185], ["P", "4a", 0.294, 0.1289, 0.1459], ["P", "4a", 0.3135, 0.0346, 0.9538], ["P", "4a", 0.3213, 0.3722, 0.6552], ["P", "4a", 0.3954, 0.3691, 0.105], ["P", "4a", 0.4619, 0.2443, 0.3068], ["P", "4a", 0.4652, 0.1152, 0.9607]], "relaxed_in": "r²SCAN", "starting_structure": "a measured one from the Crystallography Open Database", "slab": {"atoms": 144, "thickness_A": 22.5, "surface_cell": {"a": 9.43, "b": 15.81, "gamma": 93.4}}}, "ground_state": {"method": "r²SCAN", "program": "dft", "energy_above_hull_meV_per_atom": 0, "magnetic_order": "none"}, "notes_on_the_results": {"notes": ["As cut, the slab has an electric field inside, from a polar cut or from charge that passes between its sides, and it wasn't relaxed. Another termination of this face needn't have one. Such a field tilts a slab's levels, and makes its energy depend on its thickness. So its figures are unreliable, and none is given as a value.", "The remaining notes are on the crystal's structure and ground state.", "At its size, the gap in r²SCAN is typically 20 to 40% too narrow, by our tests, and can be under half the real one."], "on_the_method": {"known_error": "None applies, since it gives no value."}}, "run_times": {"this_property": ["The learned potential PET-OMat, first guess at the structure, which DFT may not use (24 atoms): 8 s on 4 vCPUs (AMD EPYC).", "The learned potential PET-OMat, screening and relaxations of candidate slabs, 5 runs: from 61 s (at most 128 atoms, 1 face) to 4.6 min (at most 128 atoms, 12 faces) on 16 vCPUs, summing to 11 min.", "r²SCAN single point, 31 runs: from 20 s (48 atoms, 4 k-points, cell with vacuum) to 5.7 min (72 atoms, 42 k-points, cell with vacuum) on 16 vCPUs (AMD EPYC), summing to 79 min.", "r²SCAN single point, 5 runs (cell with vacuum): from 5.5 min (120 atoms, 30 k-points) to 9.9 min (144 atoms, 24 k-points) on 32 vCPUs (AMD EPYC), summing to 36 min.", "r²SCAN relaxation in a fixed cell, 10 runs (cell with vacuum): from 84 s (48 atoms, 9 k-points, 8 steps) to 9.0 min (96 atoms, 6 k-points, 14 steps) on 16 vCPUs (AMD EPYC), summing to 45 min.", "r²SCAN single point with band energies, 3 runs (cell with vacuum): from 3.2 min (72 atoms, 16 k-points, bands at 20 k-points) to 8.6 min (144 atoms, 6 k-points, bands at 14 k-points) on 16 vCPUs (AMD EPYC), summing to 20 min.", "r²SCAN single point with band energies, 2 runs (24 atoms, bands at 1 k-point): 39 s (3×3×3 k-mesh) and 55 s (36 k-points) on 4 vCPUs (AMD EPYC).", "r²SCAN single point with band energies (120 atoms, 30 k-points, bands at 14 k-points, cell with vacuum): 7.2 min on 32 vCPUs (AMD EPYC).", "HSE06 single point with band energies (24 atoms, 3×3×3 k-mesh, bands at 1 k-point): 44 s on 32 vCPUs (AMD EPYC).", "HSE06 single point, 2 runs (cell with vacuum): 63 min (72 atoms, 6 k-points) and 2.4 h (96 atoms, 4 k-points) on 32 vCPUs.", "HSE06 single point, 2 runs (48 atoms, cell with vacuum): 22 min (4 k-points) and 90 min (9 k-points) on 16 vCPUs (AMD EPYC).", "Together these used 204 vCPU-hours.", "These runs were for 8 cuts of its faces together."]}}